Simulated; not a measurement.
{"formula": "V10Si6P", "space_group": "P-31m", "property": "electric field gradients and quadrupole couplings", "method": {"name": "r²SCAN", "program": "dft", "known_error": "In our tests on 74 crystals, none a known magnet or with a U, 83 quadrupole couplings lay typically 10% from the measured ones, but small ones can be far off, and in four salts with nearly degenerate d orbitals Fe's Mössbauer splittings were mostly 1.6 to 3 times too large."}, "notes": ["The gradients are for atoms at rest. Vzz is the tensor's principal value of largest size. A coupling is the size of eQVzz/h, for the isotope's tabulated quadrupole moment Q (Stone, IAEA, INDC(NDS)-0833, 2021). A site's number counts its element's sites in the structure's order.", "The gradients are those of the magnetic state, whose order, uneven filling of the orbitals or slight distortion can give a site a gradient or an asymmetry that the structure's symmetry forbids. Where it makes a site's atoms differ, the largest is given. An NQR line leaves out the hyperfine field of that order, which would split it."], "caution": "Some of these results are doubtful; see the notes after them.", "values": {"sites": {"V1": {"Vzz_1e21_V_per_m2": -4.4, "asymmetry": 0.0, "Vzz_axis": "along c (towards a neighbouring V)", "isotope": "51V", "quadrupole_coupling_size_MHz": 5.53, "highest_NQR_line_MHz": 1.19}, "V2": {"Vzz_1e21_V_per_m2": -3.3, "asymmetry": 0.0, "Vzz_axis": "along c (towards a neighbouring V)", "isotope": "51V", "quadrupole_coupling_size_MHz": 4.14, "highest_NQR_line_MHz": 0.888}, "V3": {"Vzz_1e21_V_per_m2": -1.64, "asymmetry": 0.61, "Vzz_axis": "towards a neighbouring P", "isotope": "51V", "quadrupole_coupling_size_MHz": 2.07, "highest_NQR_line_MHz": 0.426}, "Si": {"Vzz_1e21_V_per_m2": 3.27, "asymmetry": 0.81}, "P": {"Vzz_1e21_V_per_m2": -1.66, "asymmetry": 0.0}}}, "structure": {"cell": {"a": 7.207, "c": 4.861}, "sites": [["V", "2c", "1/3", "2/3", 0], ["V", "2d", "1/3", "2/3", 0.5], ["V", "6k", 0.2578, 0, 0.2634], ["Si", "6k", 0.3972, 0, 0.7501], ["P", "1a", 0, 0, 0]], "relaxed_in": "r²SCAN", "starting_structure": "a guess, made by putting other elements into another crystal's structure, and relaxing or resizing it with learned potentials"}, "ground_state": {"method": "r²SCAN", "program": "dft", "energy_above_hull_meV_per_atom": 0, "magnetic_order": "ferromagnetic", "kind_of_order_is_decided_in_this_method": false}, "notes_on_the_results": {"notes": ["By Löwdin's projections, V1's d orbitals hold 4.11 electrons, and dxy + dx²−y² − (dxz + dyz)/2 − dz² is −0.15, with z along the axis of Vzz; V2's d orbitals hold 4.09 electrons, and dxy + dx²−y² − (dxz + dyz)/2 − dz² is −0.10, with z along the axis of Vzz; V3's d orbitals hold 4.11 electrons, and dxy + dx²−y² − (dxz + dyz)/2 − dz² is −0.10, with z along the axis of Vzz. These counts move charge from anions to cations, so they compare only between sites with like neighbours, and to about 0.03 electron. A positive imbalance makes Vzz more positive, but uneven p orbitals, which aren't counted, often outweigh it.", "At Si and P, a coarser mesh of k-points may change the gradient by up to a quarter, or by 0.04 × 10²¹ V/m² where it is small.", "Where the asymmetry is near 1, Vzz's sign and axis say little.", "The remaining notes are on the crystal's structure and ground state.", "The magnetic order is undecided, since the lowest states are too close to rank with confidence. DFT often gives a metal weak moments that the real one lacks, so this one's may not be real."]}, "run_times": {"this_property": ["r²SCAN single point with electric field gradients, 2 runs (17 atoms, spin-polarised): 48 s (490 k-points) and 1.8 min (1,053 k-points) on 16 vCPUs (AMD EPYC).", "r²SCAN single point (17 atoms, 490 k-points, spin-polarised): 75 s on 16 vCPUs (AMD EPYC).", "Together these used 61 vCPU-minutes."]}}